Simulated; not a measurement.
{"formula": "YNiSb", "space_group": "F-43m", "property": "point defect", "of": {"defect": "O on Sb's site"}, "method": {"name": "r²SCAN supercell at one k-point, searched from several starting structures in PBEsol, corrected for its size, and set against HSE06's band edges", "program": "VASP 6.6.1, with our DFT code for the band edges and the permittivity, and pydefect 0.10.1 for the correction"}, "notes": ["Charges from +1 to −1 were calculated, in a supercell of 48 atoms whose images lie 11.0 Å apart. There, at one mean-value k-point, away from Γ, VASP relaxed eleven defect structures with PBEsol, and then, with r²SCAN, the best at each charge that the defect held. A relaxation stops, often at its first step in the second functional, once it is predicted to gain under 4 meV more in the first or 8 meV in the second, and that gain is counted. One that runs out of steps may have up to 50 meV left. The size correction (after Kumagai and Oba) uses a static permittivity of 19.7.", "O₂ is taken as no richer than at 1000 K and 1 bar, and all else is at 0 K."], "caution": "Some of these results are doubtful; see the notes after them.", "structure": {"cell": {"a": 6.33}, "sites": [["Y", "4a", 0, 0, 0], ["Ni", "4c", 0.25, 0.25, 0.25], ["Sb", "4b", 0.5, 0.5, 0.5]], "relaxed_in": "r²SCAN", "starting_structure": "a measured one from the Crystallography Open Database"}, "values": {"host_band_gap_eV": 0.44, "stable_charges": [1, 0], "transition_levels": [{"charges": "+1/0", "above_valence_band_eV": 0.11, "below_conduction_band_eV": 0.33}], "formation_energy_with_fermi_level_at_valence_band_top_eV": {"+1": 4.38, "0": 4.49}, "formation_energy_with_fermi_level_in_mid_gap_eV": 4.49, "growth_for_these_energies": {"favours_the_defect": "most", "chemical_potentials_from_elements_at_0_K_eV": {"O": -5.85, "Sb": -1.9}, "in_equilibrium_with": ["solid YSb from the Materials Project", "solid Y₅Ni₁₉ (structure by analogy)", "solid Y₂O₃ from the Materials Project"]}, "unpaired_electrons": {"+1": 0, "0": 1}}, "ground_state": {"method": "r²SCAN", "program": "our DFT code", "energy_above_hull_meV_per_atom": 0, "magnetic_order": "none"}, "notes_on_the_results": {"notes": ["Aligned by the mean electrostatic potential, HSE06's valence-band top lies 0.12 eV below r²SCAN's, and its conduction-band bottom 0.06 eV below r²SCAN's, whose gap is 0.38 eV with the supercell's settings. These values leave out spin–orbit coupling, which narrows the ground state's gap by 0.04 eV. Unless it is said below, a deep level stays put while those edges move, so its depth changes by that edge's shift.", "At a charge of +1, it has 1 Ni at 2.06 Å and 3 Y at 2.31 Å, where Sb had 4 Ni at 2.74 Å and 6 Y at 3.17 Å (of which 3 Y are now 3.92 to 3.95 Å away and 3 Ni are now 3.58 to 3.61 Å away), and lies 1.1 Å off the site. At a charge of 0, with one unpaired electron and 61% of the atoms' spin on four Y, it has 3 Y at 2.24 Å and 1 Ni at 2.93 Å, where Sb had 4 Ni at 2.74 Å and 6 Y at 3.17 Å (of which 3 Y are now 4.05 to 4.08 Å away and 3 Ni are now 2.99 to 4.25 Å away), and lies 1.3 Å off the site.", "At a charge of −1 the extra electrons spread widely from each of the search's usual starting structures that settled in PBEsol, whose conduction band lies too low. So four distorted starting structures were relaxed again at a k-point where that band lies 0.52 eV higher. None gave a settled structure with those electrons localised in the gap. A DX centre isn't ruled out.", "These further numbers aren't settled. A state at a charge of −1 isn't counted, since a carrier is too loosely held for this method to be trusted on its energy. If it is counted, then by r²SCAN's own states, at +1, 0 and −1, (0/−1) lies 0.14 eV below the conduction-band bottom. A carrier in a wide orbital is counted from its band edge there, and moves with it from r²SCAN to HSE06. The energy of so spread an electron depends on the cell. At its one k-point, the perfect crystal's lowest empty level lies 0.02 eV above the conduction-band bottom.", "The level (+1/0) lies inside r²SCAN's own valence band, and would leave the gap if it moved with that edge to HSE06's. The level (+1/0) lies so near the valence-band top that the charge +1 may not be stable. Only the nearest neighbours are listed, so longer bonds may be left out.", "The remaining notes are on the crystal's structure and ground state.", "Without spin–orbit coupling, a narrow gap in r²SCAN of a compound of Sb, Te, Hg or Tl can be too wide as well as too narrow."], "on_the_method": {"known_error": "Twenty donors' levels were 0.15 eV from measured ones on average, but the seven deeper than 0.1 eV were 0.4 off and the worst 1.4; formation energies were 0.5 eV off for Schottky and Frenkel pairs, nearly all in halides, and a like calculation of neutral oxygen vacancies was 0.8 eV off."}}, "run_times": {"this_property": ["Our DFT code, r²SCAN single point (3 atoms, 5×5×5 k-mesh): 6 s on 4 vCPUs (AMD EPYC).", "Our DFT code, HSE06 single point with band energies (3 atoms, 6×6×6 k-mesh, bands at 1 k-point): 15 s on 16 vCPUs (AMD EPYC).", "Our DFT code, r²SCAN single point with band energies (3 atoms, 7×7×7 k-mesh, bands at 4 k-points): 5 s on 4 vCPUs (AMD EPYC).", "Our DFT code, r²SCAN DFPT Γ-point phonons, permittivity and Born charges with their ground state (3 atoms, 7×7×7 k-mesh, further k-points of its own for the field's response): 22 s on 4 vCPUs (AMD EPYC).", "pydefect, finite-size charge corrections, 10 runs: 2 to 3 s each on 4 vCPUs (AMD EPYC), summing to 22 s.", "Its runs, timed or not, include those on the perfect crystal, and any on an element, but not those behind its hull of competing phases."]}}